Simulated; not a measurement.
{"material": "amorphous Al₀.₉Sr₀.₁O₁.₄₅ on Si", "family": "amorphous insulators on silicon, germanium and other cubic channels", "design": {"channel": "Si", "host": "Al", "guest": "Sr", "share": 0.1, "nitrogen": 0}, "what": "one periodic stack of amorphous Al₀.₉Sr₀.₁O₁.₄₅ and Si(001), with two interfaces", "formula": "Al48Sr5O93Si88", "method": "A stack is periodic, with two abrupt interfaces on Si(001), and has no native oxide, interlayer, hydrogen or fixed charge. The insulator has just enough extra anions to take the electrons of the faces' cut bonds. The insulator was melted and quenched between the faces by the learned potential PET-MAD, with every mass set to 25 u, under restraints that keep the channel whole, its back bonds free of anions, the anions apart and the film unpolarised. Then r²SCAN relaxed it for up to about eight steps at one k-point, with the channel's inner planes held, and lined up the two sides by the potentials at their atoms. The insulator's edges are medians over 6 cells of the glass alone, which PET-MAD quenched and r²SCAN relaxed. They are from PBE0 with 1/ε∞ of exact exchange, in one snapshot of PET-MAD's zero-point and 300 K vibrations. The channel's edges are HSE06's at r²SCAN's lattice, with the valence edge raised as spin–orbit coupling raises r²SCAN's. The code is our DFT code, but for the channel's lattice and spin–orbit shift and the glass's ε∞, which are VASP's.", "check_against_measurements": {"summary": "This method failed its check, against internal photoemission from one group on 12 channels and photoemission from seven groups on silicon. Between channels, a change in the insulator's conduction edge over the channel's valence edge was 0.68 eV off (root mean square), where 0.5 was allowed and predicting no change gives 0.70. A change of insulator was 0.69 eV off for electrons, against 0.64, and 0.87 for holes, against 0.92. Without silica, both were about twice as far off as predicting no change. Against internal photoemission, the conduction edges of insulators other than silica lay 0.5 eV too low on silicon, on average, and 0.5 eV too high on germanium. Barriers for holes were 0.7 eV too high on average, and Al₂O₃'s and HfO₂'s on silicon 0.9 to 2.3 eV too high. Nine of the alloy channels weren't compared, SiGe among them. The channel's gap, which the barrier for electrons subtracts, is unchecked, as are the density, the permittivity and the bonds.", "properties": {}}, "caveats": ["The potential feels no long-range field, and it sets where the ions near the interface end up, and so the interface's dipole. Melting eight pairs again in r²SCAN moved their mean barriers by up to 0.7 eV, and the standard errors leave that out.", "A stack has a gap if r²SCAN gives it over 0.3 eV at its one k-point. The others are averaged in, and the mean is unsound if they are the majority.", "By our own rule, a cell is partly crystallised if its cations' strongest Bragg peak is over half a perfect crystal's. Glassy ones have 0.15 to 0.4 of it, and some lie between.", "The hybrid's gaps of these glasses can miss those of real films by about 2 eV either way. Silica's is 9.9 eV against a measured 8.9 (Afanas'ev and Stesmans, 2000)."], "why_null": "On silicon, melts by this potential put the conduction edges of Al₂O₃, AlN and ZrO₂ 0.9 to 1.7 eV below those from internal photoemission, so such melts' barriers are left null where the cations are mostly Al or mostly Zr.", "against_photoemission": "This very pair wasn't compared. In the check's Al₂O₃ on Si, the insulator's conduction edge over the channel's valence edge is 1.37 eV below the median of 4 series of measurements (whose values span 0.6 eV), and the barrier for holes is 1.87 eV above the median of 6 series of measurements (whose values span 1.0 eV). This design may miss by another amount.", "this_stack": {"electron_barrier_ev": null, "hole_barrier_ev": null, "r2scan_gap_at_one_k_point_ev": 1.002}, "mean_of_all_stacks": {"electron_barrier_ev": null, "hole_barrier_ev": null, "percent_with_a_gap": 100.0}, "partly_crystallised": false, "strongest_bragg_peak_of_the_cations": 0.16, "mean_atom_of_the_channel_faces": {"bonds_to_insulator_anions": 2.062, "bonds_to_insulator_cations": 0.0, "bonds_along_the_face": 0.0, "share_with_under_four_bonds": 0.0}, "largest_force_left_ev_angstrom": 0.071, "quench_ps": 13.8, "structure_from_learned_potential": {"lattice_angstrom": [[10.88, 0.0, 0.0], [0.0, 10.88, 0.0], [0.0, 0.0, 31.061]], "sites_fractional": [["Si", 0.0368, 0.0152, 0.4353], ["Si", 0.2193, 0.2517, 0.4334], ["Si", 0.0197, 0.5295, 0.4319], ["Si", 0.2376, 0.7251, 0.4358], ["Si", 0.5059, 0.0296, 0.4375], ["Si", 0.7254, 0.2253, 0.4454], ["Si", 0.5262, 0.5065, 0.4393], ["Si", 0.7216, 0.7331, 0.4348], ["Si", 0.1155, 0.3825, 0.3877], ["Si", 0.3747, 0.1433, 0.3943], ["Si", 0.1373, 0.8725, 0.3922], ["Si", 0.3795, 0.6138, 0.3959], ["Si", 0.6332, 0.3687, 0.3958], ["Si", 0.8738, 0.121, 0.3999], ["Si", 0.6129, 0.8797, 0.3953], ["Si", 0.8714, 0.6344, 0.3924], ["Si", 0.9903, 0.2455, 0.3504], ["Si", 0.257, 0.0062, 0.3504], ["Si", 0.0022, 0.7547, 0.3496], ["Si", 0.2533, 0.5005, 0.3488], ["Si", 0.5037, 0.2557, 0.3499], ["Si", 0.7498, 0.9987, 0.3526], ["Si", 0.4963, 0.7482, 0.3511], ["Si", 0.7522, 0.4985, 0.3507], ["Si", 0.125, 0.125, 0.3065], ["Si", 0.375, 0.375, 0.3065], ["Si", 0.125, 0.625, 0.3065], ["Si", 0.375, 0.875, 0.3065], ["Si", 0.625, 0.125, 0.3065], ["Si", 0.875, 0.375, 0.3065], ["Si", 0.625, 0.625, 0.3065], ["Si", 0.875, 0.875, 0.3065], ["Si", 0.0, 0.0, 0.2627], ["Si", 0.25, 0.25, 0.2627], ["Si", 0.0, 0.5, 0.2627], ["Si", 0.25, 0.75, 0.2627], ["Si", 0.5, 0.0, 0.2627], ["Si", 0.75, 0.25, 0.2627], ["Si", 0.5, 0.5, 0.2627], ["Si", 0.75, 0.75, 0.2627], ["Si", 0.125, 0.375, 0.2189], ["Si", 0.375, 0.125, 0.2189], ["Si", 0.125, 0.875, 0.2189], ["Si", 0.375, 0.625, 0.2189], ["Si", 0.625, 0.375, 0.2189], ["Si", 0.875, 0.125, 0.2189], ["Si", 0.625, 0.875, 0.2189], ["Si", 0.875, 0.625, 0.2189], ["Si", 0.0, 0.25, 0.1751], ["Si", 0.25, 0.0, 0.1751], ["Si", 0.0, 0.75, 0.1751], ["Si", 0.25, 0.5, 0.1751], ["Si", 0.5, 0.25, 0.1751], ["Si", 0.75, 0.0, 0.1751], ["Si", 0.5, 0.75, 0.1751], ["Si", 0.75, 0.5, 0.1751], ["Si", 0.125, 0.125, 0.1313], ["Si", 0.375, 0.375, 0.1313], ["Si", 0.125, 0.625, 0.1313], ["Si", 0.375, 0.875, 0.1313], ["Si", 0.625, 0.125, 0.1313], ["Si", 0.875, 0.375, 0.1313], ["Si", 0.625, 0.625, 0.1313], ["Si", 0.875, 0.875, 0.1313], ["Si", 0.0021, 0.9976, 0.0863], ["Si", 0.255, 0.2448, 0.0862], ["Si", 0.9997, 0.4995, 0.0854], ["Si", 0.2543, 0.7472, 0.0875], ["Si", 0.4966, 1.0, 0.0876], ["Si", 0.75, 0.2541, 0.0872], ["Si", 0.5072, 0.4965, 0.0848], ["Si", 0.7562, 0.7436, 0.0851], ["Si", 0.1351, 0.374, 0.0439], ["Si", 0.3735, 0.1173, 0.039], ["Si", 0.1266, 0.8666, 0.0422], ["Si", 0.3862, 0.6303, 0.0428], ["Si", 0.6372, 0.3765, 0.0373], ["Si", 0.8807, 0.1323, 0.0451], ["Si", 0.626, 0.8761, 0.0463], ["Si", 0.87, 0.6102, 0.0362], ["Si", 0.002, 0.2609, 0.9996], ["Si", 0.2667, 0.9606, 0.9946], ["Si", 0.0304, 0.7147, 0.9986], ["Si", 0.2469, 0.5171, 0.0019], ["Si", 0.528, 0.2201, 0.9982], ["Si", 0.7341, 0.0208, 0.0065], ["Si", 0.4933, 0.7756, 0.9977], ["Si", 0.7877, 0.4495, 0.9765], ["O", 0.3099, 0.3227, 0.8868], ["O", 0.2077, 0.9536, 0.6436], ["O", 0.9914, 0.8225, 0.6101], ["O", 0.8211, 0.8672, 0.5607], ["O", 0.5824, 0.3768, 0.5777], ["O", 0.5366, 0.8101, 0.5256], ["Al", 0.0738, 0.9829, 0.7525], ["Al", 0.5519, 0.4553, 0.628], ["Al", 0.6876, 0.6227, 0.7687], ["O", 0.554, 0.738, 0.952], ["O", 0.0507, 0.6359, 0.8004], ["O", 0.011, 0.53, 0.7254], ["O", 0.0577, 0.0112, 0.5701], ["Al", 0.8239, 0.0186, 0.8008], ["O", 0.1099, 0.8692, 0.7917], ["Sr", 0.4503, 0.4126, 0.8247], ["O", 0.5485, 0.6138, 0.6313], ["Al", 0.2443, 0.8581, 0.827], ["O", 0.8058, 0.9472, 0.9692], ["Al", 0.0852, 0.8401, 0.6563], ["O", 0.9842, 0.9954, 0.9034], ["O", 0.5027, 0.8601, 0.8626], ["Al", 0.7907, 0.3478, 0.8093], ["O", 0.8105, 0.6877, 0.646], ["O", 0.1398, 0.8167, 0.8691], ["Al", 0.5706, 0.8739, 0.8118], ["O", 0.1977, 0.2487, 0.6229], ["O", 0.5303, 0.578, 0.775], ["Al", 0.8446, 0.2414, 0.5407], ["O", 0.7451, 0.3816, 0.8628], ["Al", 0.474, 0.2356, 0.5974], ["O", 0.3841, 0.0887, 0.6014], ["O", 0.6895, 0.7613, 0.8009], ["O", 0.9077, 0.3632, 0.979], ["O", 0.4504, 0.3343, 0.6448], ["O", 0.4357, 0.169, 0.7842], ["Al", 0.6803, 0.5046, 0.8986], ["O", 0.6939, 0.957, 0.7091], ["Al", 0.8537, 0.9681, 0.701], ["O", 0.0727, 0.4996, 0.897], ["Sr", 0.0962, 0.7814, 0.5331], ["O", 0.3739, 0.321, 0.559], ["Al", 0.6997, 0.2583, 0.8988], ["O", 0.1102, 0.4081, 0.5568], ["Al", 0.2865, 0.3111, 0.6639], ["O", 0.5957, 0.1242, 0.6189], ["Al", 0.464, 0.4465, 0.5412], ["O", 0.9432, 0.4796, 0.6433], ["O", 0.8654, 0.1634, 0.8214], ["Sr", 0.5594, 0.2091, 0.7097], ["Al", 0.4207, 0.6916, 0.7613], ["Al", 0.0741, 0.3634, 0.503], ["O", 0.2812, 0.8986, 0.5536], ["O", 0.2135, 0.334, 0.4776], ["O", 0.1323, 0.1311, 0.4453], ["O", 0.7303, 0.8794, 0.8896], ["O", 0.7575, 0.28, 0.4939], ["Al", 0.1669, 0.3922, 0.8727], ["O", 0.2236, 0.4571, 0.8217], ["Sr", 0.3852, 0.0901, 0.8995], ["Al", 0.4973, 0.9886, 0.6242], ["Al", 0.5553, 0.878, 0.7137], ["O", 0.3279, 0.1859, 0.6959], ["O", 0.5789, 0.189, 0.8677], ["Al", 0.0165, 0.22, 0.8137], ["O", 0.4667, 0.2548, 0.9514], ["O", 0.9721, 0.4634, 0.4769], ["Al", 0.5817, 0.1597, 0.8121], ["O", 0.8461, 0.0002, 0.6438], ["Sr", 0.7594, 0.5162, 0.5139], ["Al", 0.0155, 0.7819, 0.8293], ["Al", 0.0766, 0.0894, 0.5206], ["O", 0.3185, 0.7189, 0.8115], ["Al", 0.9667, 0.6077, 0.912], ["Al", 0.7808, 0.7639, 0.8511], ["Al", 0.9897, 0.1634, 0.9085], ["O", 0.7943, 0.5148, 0.7912], ["O", 0.8236, 0.1142, 0.5733], ["O", 0.9575, 0.3611, 0.7948], ["Al", 0.221, 0.2864, 0.5706], ["O", 0.4242, 0.9855, 0.477], ["O", 0.789, 0.2402, 0.6593], ["Al", 0.9209, 0.6092, 0.6838], ["O", 0.0247, 0.9697, 0.4856], ["Al", 0.9152, 0.9666, 0.592], ["Al", 0.8133, 0.3829, 0.639], ["Al", 0.6664, 0.6373, 0.673], ["Al", 0.8509, 0.7237, 0.5926], ["O", 0.0588, 0.1953, 0.957], ["Al", 0.289, 0.0917, 0.7824], ["O", 0.0122, 0.9105, 0.7004], ["O", 0.9452, 0.614, 0.5634], ["O", 0.5074, 0.4466, 0.4866], ["O", 0.2131, 0.1466, 0.542], ["O", 0.2394, 0.9932, 0.7366], ["Al", 0.5349, 0.7034, 0.5826], ["O", 0.0118, 0.7535, 0.9449], ["O", 0.8827, 0.8806, 0.8231], ["O", 0.6566, 0.015, 0.8029], ["O", 0.6721, 0.6566, 0.8765], ["O", 0.2713, 0.6191, 0.7435], ["O", 0.634, 0.6128, 0.4476], ["Al", 0.6965, 0.8088, 0.53], ["O", 0.3056, 0.0037, 0.8295], ["O", 0.4769, 0.854, 0.7649], ["Al", 0.9557, 0.5168, 0.7786], ["O", 0.1361, 0.6118, 0.9877], ["O", 0.8547, 0.3709, 0.5776], ["Al", 0.0923, 0.8816, 0.9189], ["O", 0.8216, 0.5511, 0.9349], ["O", 0.3169, 0.4709, 0.9598], ["O", 0.6858, 0.4602, 0.6604], ["O", 0.6994, 0.6748, 0.5641], ["O", 0.2876, 0.7714, 0.4818], ["O", 0.4556, 0.9749, 0.6807], ["O", 0.0686, 0.2483, 0.867], ["O", 0.0841, 0.6825, 0.6724], ["O", 0.6327, 0.1154, 0.9827], ["Al", 0.1641, 0.5671, 0.7039], ["O", 0.9193, 0.6929, 0.8662], ["Al", 0.823, 0.9858, 0.9166], ["Al", 0.986, 0.4754, 0.5878], ["O", 0.1229, 0.1345, 0.7829], ["O", 0.4377, 0.5935, 0.5577], ["Al", 0.3893, 0.8675, 0.513], ["O", 0.8202, 0.1521, 0.9092], ["O", 0.5192, 0.4689, 0.895], ["O", 0.3881, 0.8771, 0.9829], ["O", 0.7733, 0.7739, 0.4815], ["O", 0.556, 0.7198, 0.706], ["O", 0.6942, 0.3739, 0.9409], ["Al", 0.2981, 0.0305, 0.686], ["Al", 0.5934, 0.7831, 0.9011], ["O", 0.9887, 0.2264, 0.5143], ["O", 0.9054, 0.0294, 0.7514], ["O", 0.7766, 0.6265, 0.7187], ["O", 0.2083, 0.9671, 0.9449], ["Al", 0.4095, 0.3892, 0.9259], ["O", 0.1194, 0.6343, 0.449], ["O", 0.2359, 0.4526, 0.6774], ["Al", 0.2324, 0.0243, 0.5864], ["Al", 0.7556, 0.123, 0.6252], ["Al", 0.21, 0.601, 0.7985], ["O", 0.6209, 0.1189, 0.4524], ["O", 0.5439, 0.85, 0.6073], ["O", 0.6604, 0.2777, 0.7835]]}, "structure_after_r2scan": {"lattice_angstrom": [[10.88, 0.0, 0.0], [0.0, 10.88, 0.0], [0.0, 0.0, 31.061]], "sites_fractional": [["Si", 0.0382, 0.012, 0.4368], ["Si", 0.2233, 0.2443, 0.4349], ["Si", 0.0243, 0.5276, 0.4338], ["Si", 0.2405, 0.7222, 0.4372], ["Si", 0.5139, 0.0236, 0.4409], ["Si", 0.7286, 0.2226, 0.4452], ["Si", 0.5294, 0.5056, 0.4398], ["Si", 0.7242, 0.7318, 0.4363], ["Si", 0.1188, 0.3782, 0.3895], ["Si", 0.3786, 0.1353, 0.397], ["Si", 0.1387, 0.8703, 0.3934], ["Si", 0.3809, 0.6121, 0.3966], ["Si", 0.6339, 0.3661, 0.3963], ["Si", 0.877, 0.1196, 0.4004], ["Si", 0.6165, 0.8782, 0.3961], ["Si", 0.8742, 0.632, 0.3942], ["Si", 0.9918, 0.2459, 0.3506], ["Si", 0.2569, 0.0051, 0.351], ["Si", 0.0027, 0.7535, 0.3501], ["Si", 0.2532, 0.4993, 0.3493], ["Si", 0.5022, 0.2524, 0.3506], ["Si", 0.7509, 0.9987, 0.3525], ["Si", 0.4974, 0.748, 0.3515], ["Si", 0.7525, 0.4984, 0.3512], ["Si", 0.125, 0.125, 0.3065], ["Si", 0.375, 0.375, 0.3065], ["Si", 0.125, 0.625, 0.3065], ["Si", 0.375, 0.875, 0.3065], ["Si", 0.625, 0.125, 0.3065], ["Si", 0.875, 0.375, 0.3065], ["Si", 0.625, 0.625, 0.3065], ["Si", 0.875, 0.875, 0.3065], ["Si", 0.0, 0.0, 0.2627], ["Si", 0.25, 0.25, 0.2627], ["Si", 0.0, 0.5, 0.2627], ["Si", 0.25, 0.75, 0.2627], ["Si", 0.5, 0.0, 0.2627], ["Si", 0.75, 0.25, 0.2627], ["Si", 0.5, 0.5, 0.2627], ["Si", 0.75, 0.75, 0.2627], ["Si", 0.125, 0.375, 0.2189], ["Si", 0.375, 0.125, 0.2189], ["Si", 0.125, 0.875, 0.2189], ["Si", 0.375, 0.625, 0.2189], ["Si", 0.625, 0.375, 0.2189], ["Si", 0.875, 0.125, 0.2189], ["Si", 0.625, 0.875, 0.2189], ["Si", 0.875, 0.625, 0.2189], ["Si", 0.0, 0.25, 0.1751], ["Si", 0.25, 0.0, 0.1751], ["Si", 0.0, 0.75, 0.1751], ["Si", 0.25, 0.5, 0.1751], ["Si", 0.5, 0.25, 0.1751], ["Si", 0.75, 0.0, 0.1751], ["Si", 0.5, 0.75, 0.1751], ["Si", 0.75, 0.5, 0.1751], ["Si", 0.125, 0.125, 0.1313], ["Si", 0.375, 0.375, 0.1313], ["Si", 0.125, 0.625, 0.1313], ["Si", 0.375, 0.875, 0.1313], ["Si", 0.625, 0.125, 0.1313], ["Si", 0.875, 0.375, 0.1313], ["Si", 0.625, 0.625, 0.1313], ["Si", 0.875, 0.875, 0.1313], ["Si", 0.996, 0.0032, 0.0872], ["Si", 0.249, 0.2492, 0.0867], ["Si", 0.9949, 0.5023, 0.0858], ["Si", 0.2496, 0.7518, 0.0885], ["Si", 0.4918, 0.0032, 0.088], ["Si", 0.7458, 0.2578, 0.0871], ["Si", 0.5036, 0.4994, 0.0858], ["Si", 0.7523, 0.7463, 0.0858], ["Si", 0.1258, 0.3752, 0.0439], ["Si", 0.3624, 0.1199, 0.0403], ["Si", 0.1162, 0.8706, 0.0446], ["Si", 0.3803, 0.633, 0.045], ["Si", 0.6253, 0.378, 0.0377], ["Si", 0.8742, 0.135, 0.0448], ["Si", 0.6201, 0.8771, 0.0473], ["Si", 0.8617, 0.6137, 0.0372], ["Si", 0.9884, 0.268, 0.9987], ["Si", 0.2527, 0.9648, 0.9978], ["Si", 0.0213, 0.7194, 0.0019], ["Si", 0.2381, 0.5227, 0.0053], ["Si", 0.5134, 0.2231, 0.9997], ["Si", 0.7239, 0.0247, 0.0079], ["Si", 0.481, 0.7807, 0.0005], ["Si", 0.7693, 0.458, 0.9804], ["O", 0.2832, 0.3334, 0.8896], ["O", 0.2137, 0.9518, 0.6458], ["O", 0.0014, 0.8201, 0.6109], ["O", 0.8276, 0.8604, 0.5624], ["O", 0.6042, 0.3457, 0.5768], ["O", 0.5361, 0.7775, 0.5329], ["Al", 0.0638, 0.9901, 0.752], ["Al", 0.5581, 0.4671, 0.6227], ["Al", 0.64, 0.6433, 0.7746], ["O", 0.5365, 0.7467, 0.9537], ["O", 0.0087, 0.6473, 0.7965], ["O", 0.044, 0.5167, 0.7256], ["O", 0.0659, 0.0062, 0.57], ["Al", 0.8073, 0.0225, 0.7986], ["O", 0.0872, 0.8811, 0.7936], ["Sr", 0.4143, 0.4142, 0.8261], ["O", 0.5682, 0.6246, 0.6429], ["Al", 0.2123, 0.8712, 0.8311], ["O", 0.7926, 0.9549, 0.9692], ["Al", 0.0938, 0.836, 0.6573], ["O", 0.9641, 0.007, 0.9054], ["O", 0.4779, 0.8723, 0.8639], ["Al", 0.758, 0.3829, 0.8086], ["O", 0.8374, 0.6803, 0.6486], ["O", 0.1085, 0.8277, 0.8717], ["Al", 0.5477, 0.89, 0.8135], ["O", 0.2127, 0.2576, 0.625], ["O", 0.4907, 0.591, 0.7846], ["Al", 0.8499, 0.2363, 0.5397], ["O", 0.7266, 0.3972, 0.864], ["Al", 0.4908, 0.2262, 0.5991], ["O", 0.396, 0.0782, 0.6033], ["O", 0.6612, 0.7756, 0.8065], ["O", 0.8901, 0.3709, 0.9827], ["O", 0.4681, 0.3371, 0.6434], ["O", 0.4096, 0.1866, 0.7918], ["Al", 0.659, 0.5145, 0.9013], ["O", 0.6958, 0.9474, 0.7094], ["Al", 0.8547, 0.9582, 0.7], ["O", 0.0516, 0.5097, 0.9021], ["Sr", 0.0978, 0.7802, 0.5317], ["O", 0.3878, 0.3066, 0.56], ["Al", 0.6815, 0.2721, 0.8991], ["O", 0.1248, 0.4015, 0.5563], ["Al", 0.3113, 0.3083, 0.6649], ["O", 0.6033, 0.1165, 0.6266], ["Al", 0.4884, 0.4194, 0.5422], ["O", 0.9654, 0.4642, 0.6405], ["O", 0.8531, 0.1583, 0.8222], ["Sr", 0.5873, 0.2298, 0.7059], ["Al", 0.381, 0.7032, 0.7755], ["Al", 0.083, 0.3565, 0.503], ["O", 0.2904, 0.8844, 0.557], ["O", 0.224, 0.3272, 0.4791], ["O", 0.1378, 0.1241, 0.4516], ["O", 0.7054, 0.8917, 0.8912], ["O", 0.7652, 0.2792, 0.4933], ["Al", 0.1394, 0.4036, 0.8744], ["O", 0.1909, 0.4685, 0.8238], ["Sr", 0.3622, 0.1029, 0.8993], ["Al", 0.5075, 0.9795, 0.628], ["Al", 0.5647, 0.858, 0.7156], ["O", 0.3587, 0.1763, 0.6935], ["O", 0.5615, 0.1999, 0.8688], ["Al", 0.9884, 0.2376, 0.8102], ["O", 0.4493, 0.259, 0.9533], ["O", 0.9796, 0.4597, 0.4793], ["Al", 0.5628, 0.174, 0.8129], ["O", 0.8534, 0.9948, 0.6438], ["Sr", 0.7709, 0.5156, 0.5119], ["Al", 0.9878, 0.7888, 0.8292], ["Al", 0.0874, 0.0854, 0.5199], ["O", 0.2757, 0.7258, 0.8187], ["Al", 0.9435, 0.6177, 0.9148], ["Al", 0.7586, 0.7735, 0.8539], ["Al", 0.9674, 0.1752, 0.9059], ["O", 0.7551, 0.5397, 0.7904], ["O", 0.8286, 0.1103, 0.5735], ["O", 0.9161, 0.3759, 0.7898], ["Al", 0.2339, 0.2797, 0.5715], ["O", 0.4501, 0.9713, 0.4835], ["O", 0.802, 0.2361, 0.6592], ["Al", 0.9582, 0.5898, 0.6796], ["O", 0.0239, 0.964, 0.4871], ["Al", 0.9232, 0.9628, 0.5917], ["Al", 0.8279, 0.3748, 0.6353], ["Al", 0.7058, 0.6158, 0.6772], ["Al", 0.8657, 0.7191, 0.5944], ["O", 0.0403, 0.2091, 0.9543], ["Al", 0.2677, 0.1061, 0.7851], ["O", 0.0136, 0.9023, 0.7016], ["O", 0.9592, 0.6113, 0.564], ["O", 0.5127, 0.4508, 0.4885], ["O", 0.2231, 0.1379, 0.5445], ["O", 0.2307, 0.0072, 0.7383], ["Al", 0.5573, 0.6975, 0.5904], ["O", 0.9958, 0.7596, 0.949], ["O", 0.8566, 0.8853, 0.8234], ["O", 0.6343, 0.028, 0.8013], ["O", 0.6504, 0.6665, 0.8798], ["O", 0.256, 0.6337, 0.7484], ["O", 0.6364, 0.6114, 0.4492], ["Al", 0.6993, 0.7991, 0.5342], ["O", 0.2805, 0.0131, 0.8315], ["O", 0.4641, 0.845, 0.7646], ["Al", 0.9166, 0.5311, 0.7645], ["O", 0.1303, 0.6205, 0.9918], ["O", 0.8674, 0.3672, 0.5754], ["Al", 0.0689, 0.8913, 0.9219], ["O", 0.8003, 0.5614, 0.9386], ["O", 0.3095, 0.4787, 0.9634], ["O", 0.6998, 0.4541, 0.654], ["O", 0.7152, 0.6651, 0.569], ["O", 0.2934, 0.7655, 0.4836], ["O", 0.4545, 0.9416, 0.682], ["O", 0.0411, 0.2658, 0.8648], ["O", 0.1083, 0.6749, 0.6705], ["O", 0.6186, 0.1182, 0.986], ["Al", 0.1868, 0.561, 0.7045], ["O", 0.8971, 0.7038, 0.8695], ["Al", 0.802, 0.9983, 0.9166], ["Al", 0.0, 0.469, 0.5849], ["O", 0.1046, 0.1501, 0.7827], ["O", 0.4836, 0.5491, 0.5757], ["Al", 0.3981, 0.8525, 0.5161], ["O", 0.7994, 0.1643, 0.9102], ["O", 0.4998, 0.4718, 0.8962], ["O", 0.3743, 0.8814, 0.9878], ["O", 0.7706, 0.7688, 0.4846], ["O", 0.6277, 0.704, 0.72], ["O", 0.6771, 0.3826, 0.9428], ["Al", 0.3081, 0.024, 0.6885], ["Al", 0.5699, 0.7938, 0.9023], ["O", 0.9972, 0.2216, 0.5159], ["O", 0.8963, 0.0295, 0.7499], ["O", 0.8307, 0.5708, 0.7156], ["O", 0.1909, 0.9709, 0.9485], ["Al", 0.3909, 0.394, 0.9274], ["O", 0.1223, 0.6327, 0.4526], ["O", 0.2779, 0.4482, 0.6859], ["Al", 0.2433, 0.0143, 0.5873], ["Al", 0.7639, 0.1179, 0.6256], ["Al", 0.1663, 0.607, 0.7978], ["O", 0.6249, 0.1179, 0.4562], ["O", 0.5732, 0.8509, 0.6087], ["O", 0.6387, 0.2939, 0.7845]]}, "definitions": "The barrier for holes is the channel's valence edge less the insulator's, and that for electrons is the insulator's conduction edge less the channel's. By our own rule, the glass's valence edge passes over one filled level for every 20 anions, which in oxides usually puts it 0.2 to 0.7 eV under the highest, and with nitrogen can put it further. Its conduction edge passes over up to as many empty levels that are spread over fewer than ten atoms.", "run_times": ["r²SCAN and HSE06 on the channel's crystal in our DFT code (8 atoms): 26 s on 16 vCPUs (Intel Xeon).", "melt, quench and vibrations of the glass with PET-MAD, 6 runs (120 atoms): 1,367 to 4,129 s each on 4 vCPUs (AMD EPYC, Intel Xeon).", "r²SCAN relaxation of the glass in our DFT code, 6 runs (120 atoms): 89 to 369 s each on 16 vCPUs (AMD EPYC, Intel Xeon).", "levels of the glass in our DFT code, once with HSE06 and twice with dielectric-dependent PBE0, 6 runs (120 atoms): 145 to 418 s each on 16 vCPUs (AMD EPYC, Intel Xeon).", "melt and quench of the insulator on the channel with PET-MAD, 10 runs (234 atoms): 518 to 1,430 s each on 16 vCPUs (AMD EPYC, Intel Xeon).", "r²SCAN relaxation of the stack in our DFT code, 10 runs (234 atoms): 110 to 267 s each on 16 vCPUs (Intel Xeon)."]}